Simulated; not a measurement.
{"formula": "Sc6PdSb2", "space_group": "P-62m", "property": "magnetic moments under pressure", "method": {"name": "r²SCAN, from cells of slightly less and more volume with the shape and atoms relaxed, at 0 K", "program": "dft", "known_error": "In our tests of r²SCAN on three strongly magnetic metals, the net moment's fall with pressure was within 12% of the measured one in two of them, but three times too small in YFe₂, and in 29 crystals whose d ln m/d ln V was 1 or more, another meta-GGA found no magnetic order in half, and typically differed by a factor of two in the rest."}, "notes": ["The values leave out spin–orbit coupling.", "The remaining notes are on the crystal's structure and ground state.", "r²SCAN can give a metal moments that are too large, or that the real one lacks, and can choose the wrong order."], "values": {"log_moment_slope_with_log_volume": 0.69, "hydrostatic_bulk_modulus_GPa": 78.4}, "structure": {"cell": {"a": 7.748, "c": 3.915}, "sites": [["Sc", "3f", 0.4023, 0, 0], ["Sc", "3g", 0.7564, 0, 0.5], ["Pd", "1a", 0, 0, 0], ["Sb", "2d", "1/3", "2/3", 0.5]], "relaxed_in": "r²SCAN", "starting_structure": "a calculated one from the Alexandria database"}, "ground_state": {"method": "r²SCAN", "program": "dft", "energy_above_hull_meV_per_atom": 28, "magnetic_order": "ferromagnetic"}, "notes_on_the_results": {"notes": ["With 2% less and more volume (steps of 0.02 in ln V), and the shape and atoms relaxed, in the same magnetic order, the pressure changes by +1.63 and −1.50 GPa, which is a bulk modulus of 78.4 GPa. Each 1% of volume changes a by 0.28% and c by 0.44%.", "The integral of the spin density's size, which is 0.53 μB per atom, changes by −1.47% when squeezed and by +1.29% when stretched, so d ln m/d ln V is 0.69. The net moment changes by −0.056 and +0.047 μB per formula unit."]}, "run_times": {"this_property": ["r²SCAN relaxation in a fixed cell, 5 runs (9 atoms, 637 k-points, spin-polarised): from 23 s (2 steps) to 48 s (3 steps) on 16 vCPUs, summing to 2.9 min."]}}